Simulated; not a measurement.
{"material": "amorphous Ge₃₄As₁₀Se₃₀Te₂₆", "nominal_atomic_percent": {"As": 10.0, "Ge": 34.0, "Se": 30.0, "Te": 26.0}, "how_its_cells_were_made": "A learned potential (a NEP) cooled 6 melts of about 100 atoms (starting temperature 1200 K) at 0.7 K/ps, under 0.3 GPa, and another, PET-MAD, annealed them. VASP, in r²SCAN+rVV10 without spin, then relaxed each glass's atoms and volume at 0 K. The melts were cooled under a load, which was chosen to bring six trial glasses near their measured densities. So fast a quench leaves more disorder than a real glass has, and the composition may really crystallise or unmix.", "cell": "Number 5 of 6. One cell's values scatter about the glass's.", "atoms_in_the_cell": {"As": 10, "Ge": 34, "Se": 30, "Te": 26}, "structure": {"method": "A learned potential's quench, last relaxed in r²SCAN+rVV10 by our DFT code.", "cubic_cell_side_angstrom": 14.541, "positions_angstrom": {"As": [[8.51, 2.0, 10.33], [1.6, 6.94, 8.76], [6.54, 8.95, 5.79], [7.66, 4.71, 13.52], [5.92, 7.78, 2.46], [10.4, 13.65, 10.05], [10.17, 10.52, 5.66], [2.58, 1.32, 14.24], [2.85, 14.11, 2.62], [1.59, 4.41, 6.15]], "Ge": [[1.88, 8.86, 3.03], [4.62, 4.1, 7.49], [3.46, 11.76, 3.16], [0.47, 11.55, 9.45], [2.37, 7.91, 13.86], [10.31, 3.21, 9.1], [14.02, 8.55, 3.44], [6.88, 12.78, 6.97], [10.38, 12.95, 5.71], [13.37, 12.03, 2.75], [0.01, 8.87, 13.88], [6.91, 9.79, 3.46], [1.04, 0.18, 8.15], [1.65, 2.6, 4.45], [0.42, 13.99, 3.22], [4.74, 2.35, 13.51], [9.93, 11.66, 13.13], [7.22, 3.96, 11.19], [2.05, 14.42, 11.34], [7.68, 4.4, 6.79], [10.73, 3.91, 2.01], [11.25, 5.25, 10.12], [13.6, 2.64, 2.0], [4.76, 5.83, 9.31], [4.59, 5.8, 11.96], [9.41, 13.09, 2.28], [7.72, 6.29, 3.31], [0.3, 8.56, 10.19], [8.25, 2.34, 13.98], [13.39, 6.5, 6.57], [12.06, 10.63, 0.78], [8.01, 10.58, 6.83], [3.84, 12.2, 8.58], [8.36, 12.2, 10.11]], "Se": [[6.53, 13.45, 9.22], [4.63, 12.75, 6.28], [13.87, 11.11, 13.66], [6.28, 2.44, 7.56], [1.18, 3.65, 2.36], [0.03, 0.96, 5.07], [1.89, 10.3, 10.87], [10.91, 13.09, 0.24], [1.44, 12.29, 7.38], [13.31, 10.03, 8.98], [2.51, 2.97, 7.82], [0.79, 7.85, 6.68], [2.16, 6.14, 12.27], [9.92, 3.34, 6.8], [13.36, 10.49, 4.63], [12.91, 6.6, 4.24], [13.18, 8.05, 1.19], [3.37, 0.15, 9.36], [14.45, 13.66, 10.51], [10.19, 9.52, 13.97], [12.4, 3.81, 0.31], [1.81, 10.8, 1.63], [13.94, 0.45, 1.22], [4.79, 3.28, 11.2], [11.48, 11.93, 11.33], [1.42, 1.98, 12.19], [7.74, 12.17, 12.41], [6.48, 0.76, 13.67], [13.91, 4.24, 7.05], [11.49, 13.65, 3.68]], "Te": [[2.99, 13.37, 13.49], [6.73, 3.89, 3.88], [13.27, 7.53, 12.02], [12.05, 2.99, 4.05], [9.55, 10.25, 3.09], [8.99, 1.97, 1.89], [4.53, 5.2, 5.01], [12.6, 1.93, 9.52], [6.56, 8.03, 14.46], [9.75, 6.3, 1.7], [13.48, 4.21, 10.96], [5.16, 4.55, 0.19], [4.45, 9.52, 13.56], [8.62, 7.37, 5.53], [5.93, 11.95, 2.36], [3.9, 8.13, 8.44], [11.9, 13.28, 7.82], [10.15, 1.64, 12.37], [3.25, 9.89, 5.0], [8.44, 9.75, 9.24], [3.89, 1.27, 4.25], [7.41, 5.94, 9.45], [2.58, 6.77, 1.64], [8.29, 14.49, 5.66], [9.98, 6.11, 12.15], [11.57, 7.22, 8.33]]}}, "density": {"method": "The volume that VASP's r²SCAN+rVV10 gave after the learned potential's quench.", "known_error": "It was about 4% under the measured density in 32 chalcogenide glasses and films.", "g_per_cm3": 4.81}, "thermal_conductivity": {"method": "Calculated by the harmonic theory of Allen and Feldman, in r²SCAN+rVV10 without spin, by our plane-wave PAW DFT code. That relaxed the cell's atoms again at its volume, to 0.003 eV/Å, and found its force constants by perturbation theory, at 300 eV and Γ. They were interpolated to 4×4×4 wavevectors, with the long-ranged forces of the Born charges. A mode's diffusivity sums its couplings to the others by the heat flux, and we gave that sum's delta function a Gaussian's standard deviation of 0.37 meV, which is four spacings of the lower half of the modes. The modes have Bose–Einstein statistics, and the structure is frozen at every temperature. Anharmonicity, the long free paths of sound waves, any electrons' heat and a film's interfaces are left out.", "known_error": "It usually reads low, and it failed its check on changes. For about 35 chalcogenide glasses and films at room temperature, it gave a median of about 0.75 of the measured value, and 0.6 to 1.15 for eight in ten. Most bulk selenides read about 0.7, as did Ge₂Sb₂Te₅, the best-measured film, while one laboratory's films and two Te-rich glasses mostly read high. It followed the changes among bulk Ge–Ga–Se glasses, but among like tellurides it did worse than assuming none. Other temperatures are unchecked, and many such glasses soften or crystallise below 600 K.", "at_300_k_w_per_m_k": 0.14, "along_x_y_and_z_at_300_k_w_per_m_k": [0.155, 0.122, 0.144], "by_temperature_w_per_m_k": {"100 K": 0.128, "150 K": 0.135, "200 K": 0.138, "250 K": 0.14, "300 K": 0.14, "400 K": 0.141, "500 K": 0.142, "600 K": 0.142}}, "dielectric_response": {"method": "Perturbation theory in r²SCAN+rVV10 by our DFT code, on one shifted k-point, with the ions' part from the harmonic modes at Γ. One soft mode can dominate that part in a cell.", "known_error": "These weren't checked against measurements, and defect levels in a quenched cell's gap can inflate them. In 99 chalcogenide cells the electronic constant was a median 6% above that of a method in VASP, and the static one 9%. In this cell, the program warned that the k-points may be too few for this response.", "electronic_dielectric_constant": 10.5, "static_dielectric_constant": 16.6, "mean_born_charges_e": {"As": 0.51, "Ge": 2.09, "Se": -1.64, "Te": -1.03}}, "run_times": ["r²SCAN+rVV10 relaxation, perturbation theory with a field and Allen–Feldman sums in our DFT code (100 atoms): 1,057 s on 16 vCPUs (AMD EPYC)."]}